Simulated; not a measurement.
{"molecule": "AlMe(OMe)2", "what": "The cross section and rate for the ionisation of dimethoxo(methyl)aluminium by electrons, with its polarisability, in the gas", "formula": "C3H9AlO2", "ligands": {"Me": "methyl", "OMe": "methoxo"}, "about": "Each species is calculated as one molecule in vacuum, in its lowest form found. Molecules are chosen to fill series, and some have never been made.", "series": ["The ions of MMe(OMe)2, in the gas", "The ions of Al(OMe)2X, in the gas", "The ions of AlMeX2, in the gas", "The ions of AlMe₃₋ₙ(OMe)ₙ, in the gas", "The ions of AlMe(OMe)ₙ, in the gas"], "method": {"structure": "The lowest form found of the neutral, a singlet, from starts that the learned potential OrbMol-v2 proposed. It was relaxed in ωB97X-D3(BJ), in PySCF.", "cross_section": "The binary-encounter-Bethe (BEB) model of Kim and Rudd (Phys. Rev. A 50, 3954), a formula with no fitted constant, on the binding and kinetic energies of Hartree–Fock orbitals from PySCF 2.15.1. Those are in def2-TZVP. The level with the largest share (98%) of the orbital that ωB97X-D3(BJ)'s ion lacks is moved to ωB97M-V's vertical ionisation energy, as is any that lies above that, and the others keep Hartree–Fock's energies, which are often too deep. The rates depend strongly on those levels, so they're rougher than the peak. It's the total over all the ions that a collision gives, but leaves out excitation followed by autoionisation. Orbitals of like energies are listed together. Atoms beyond Ne have that basis uncontracted, and SBKJC core potentials, after Huo and Kim (Chem. Phys. Lett. 319, 576). Ionisation from those cores is left out.", "on_G₀W₀'s_levels": "The same sum, on ωB97X-D3(BJ)'s orbitals in that basis, with their binding energies from PySCF's G₀W₀ (density-fitted, by analytic continuation), and with no level moved. Each estimates a band of the photoelectron spectrum, without spin–orbit coupling, though beyond about 20 eV a real band often breaks up into satellites. Levels that DFT puts deeper than 40 eV only keep DFT's energies, and are marked so. A level's make-up is Löwdin's, in the free atoms' orbitals.", "dipole_and_polarisability": "ωB97M-V without its VV10 term, in PySCF, with all electrons in x2c-TZVPPall and diffuse functions. The polarisability is the electronic part alone, from the dipole in small static fields."}, "checks_against_measurements": ["On 13 measured peak cross sections of main-group molecules (etchants, CO2 and halides of Si, Ga, Ge and Sn), BEB on Hartree–Fock's levels is off by a mean of 1.54 Å² (20.6%), and it misses the limits that were set beforehand (20% in values, 50% in their differences, and 85% of those with the right sign). Its mean signed error is -9.8%, and its largest is 3.71 Å². Its differences between related molecules are 38% off, and 10 of the 11 that are clearly not zero have the right sign. On those 13, BEB on G₀W₀'s levels is off by 22.7%, and misses the limits too. On 7 more (alcohols, oxides of nitrogen and C2H2), which are too few to judge, the two are off by 12.5% and 20.6%, or 16.1% and 19.5% with a rough value for SiMe4.", "The rates, and the cross sections away from the peak, aren't checked.", "On 240 measured photoelectron bands up to 20 eV, of 50 small closed-shell molecules with no metal (matched in order), G₀W₀ is off by a mean of 0.24 eV (1.6%) and at most 1.0 eV, which passes the limit of 3% that was set beforehand. On 58 measured first bands of closed shells, many with heavy atoms, G₀W₀ is off by a mean of 0.15 eV (1.3%) and at most 0.5 eV, which passes the limit of 3% that was set beforehand. Radicals' aren't checked.", "On 16 measured polarisabilities (of hydrides, halides, three metallocenes and OsO4), ωB97M-V is off by a mean of 0.31 Å³ (3.6%), which passes the limit of 6% that was set beforehand, as do its trends. It had no case like this one, so this counts as unchecked."], "vertical_ionisation_energy_eV": {"ωB97M-V": 10.14, "PBE0-D3(BJ)": 9.66, "r²SCAN-D4": 9.32, "B2GP-PLYP-D3(BJ)": 10.11, "CCSD(T)": 10.39}, "Hartree–Fock_orbitals_[binding_eV,kinetic_eV,electrons]": [[11.6, 36.9, 2], [11.7, 51.8, 2, "moved to the ionisation energy"], [12.1, 48.5, 4], [12.8, 40.4, 2], [14.7, 25.4, 4], [16.0, 40.6, 2], [16.3, 45.5, 2], [16.5, 33.9, 4], [17.0, 38.8, 2], [17.8, 41.3, 2], [24.6, 41.5, 4], [25.0, 32.4, 2], [35.7, 69.5, 4], [306.0, 436.0, 6], [558.5, 794.4, 4]], "BEB_cross_section_Å²": {"12 eV": 0.213, "15 eV": 1.32, "20 eV": 4.2, "30 eV": 8.81, "50 eV": 12.9, "70 eV": 14.0, "100 eV": 13.8, "200 eV": 11.2, "500 eV": 6.7, "1000 eV": 4.09}, "its_peak": {"eV": 80, "Å²": 14.1}, "BEB_rate_coefficient_for_Maxwellian_electrons_m³_per_s": {"kT = 2 eV": {"value": 2e-16, "with_the_methods'_highest_and_lowest_ionisation_energies": [1.9e-16, 2.6e-16]}, "kT = 3 eV": {"value": 2e-15, "with_the_methods'_highest_and_lowest_ionisation_energies": [1.9e-15, 2.2e-15]}, "kT = 5 eV": {"value": 1.5e-14, "with_the_methods'_highest_and_lowest_ionisation_energies": [1.4e-14, 1.6e-14]}, "kT = 10 eV": {"value": 8.6e-14, "with_the_methods'_highest_and_lowest_ionisation_energies": [8.5e-14, 8.9e-14]}}, "on_G₀W₀'s_levels": {"G₀W₀_levels_[binding_eV,kinetic_eV,electrons,make-up]": [[10.5, 55.0, 2, "75% O 2p"], [10.7, 48.5, 2, "53% O 2p, 30% C 2p"], [11.0, 50.9, 4, "64% O 2p"], [11.9, 34.1, 2, "51% C 2p, 20% O 2p"], [14.1, 26.0, 4, "59% C 2p, 37% H 1s"], [15.0, 38.7, 2, "44% C 2p, 30% O 2p"], [15.2, 43.6, 2, "44% O 2p, 34% C 2p"], [15.4, 32.3, 4, "48% C 2p, 24% H 1s"], [15.8, 39.2, 2, "39% O 2p, 38% C 2p"], [16.5, 41.5, 2, "47% O 2p, 28% C 2p"], [22.0, 43.4, 4, "38% C 2s, 32% H 1s"], [22.2, 33.1, 2, "50% C 2s, 37% H 1s"], [30.4, 69.6, 4, "66% O 2s"], [280.0, 435.6, 6, "99% C 1s", "DFT's"], [522.1, 793.8, 4, "100% O 1s", "DFT's"]], "BEB_cross_section_Å²": {"12 eV": 0.387, "15 eV": 1.75, "20 eV": 5.2, "30 eV": 10.3, "50 eV": 14.6, "70 eV": 15.6, "100 eV": 15.3, "200 eV": 12.3, "500 eV": 7.3, "1000 eV": 4.44}, "its_peak": {"eV": 77, "Å²": 15.6}, "BEB_rate_coefficient_for_Maxwellian_electrons_m³_per_s": {"kT = 2 eV": 2.7e-16, "kT = 3 eV": 2.5e-15, "kT = 5 eV": 1.8e-14, "kT = 10 eV": 1e-13}, "agreement": "Its first level, at 10.54 eV, is 4% above ωB97M-V's vertical ionisation energy. Its peak is 11% above that on Hartree–Fock's levels, and its rate at kT = 3 eV is 30% above theirs."}, "in_ωB97M-V": {"dipole_moment_D": 1.09, "mean_polarisability_Å³": 10.5}, "atoms_in_ωB97X-D3(BJ)_Å": "Al 0.000 0.000 0.000; C 1.488 -0.086 1.237; H 2.412 0.315 0.787; H 1.288 0.515 2.141; H 1.688 -1.119 1.560; C 0.082 2.732 -0.707; O -0.454 1.436 -0.782; H 0.412 3.070 -1.706; H -0.681 3.444 -0.347; H 0.952 2.795 -0.025; C -2.033 -1.538 -1.198; O -0.920 -1.373 -0.349; H -2.900 -1.905 -0.620; H -2.324 -0.596 -1.695; H -1.808 -2.285 -1.979", "run_times": ["ωB97X-D3(BJ) relaxations of a neutral species, with its vibrations, and its single points in four functionals and with spin–orbit coupling, and its ions at that structure, its Hartree–Fock orbitals and its dipole in small fields, in PySCF (15 atoms): 405 s on 8 vCPUs (AMD EPYC).", "ωB97X-D3(BJ) single points of a neutral and its cation, with the neutral's Hartree–Fock orbitals and G0W0 levels, in PySCF (15 atoms): 78 s on 4 vCPUs (AMD EPYC)."]}